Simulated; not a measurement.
{"formula": "Ru3AlGe2", "space_group": "P4/mmm", "property": "Bader charges", "method": {"name": "r²SCAN, with Bader's analysis of the density", "program": "our DFT code", "known_error": "In our tests on over 100 crystals, our DFT code's and VASP's mean charges of an element differed by 0.01 e in the median, and by about 0.3 e at most, in perchlorates, where our DFT code's match a calculation with all the electrons."}, "notes": ["Sites are numbered by element in the order of the structure's list, and are given only where an element's atoms differ by 0.05 e or more.", "A Bader charge is not an oxidation state: in a salt it's usually smaller, and in an alloy it also counts how the atoms share the space.", "Our own script averages the atoms' charges, and gives any maximum of the density on a bond between two like atoms of a non-metal or metalloid to those atoms.", "Electrons between the atoms, as in an electride, count as an atom's unless the density has a maximum there."], "values": {"mean_charges_e": {"Ru": -0.94, "Al": 2.05, "Ge": 0.39}, "charges_of_unlike_sites_e": {"Ru1": -0.35, "Ru2": -1.24}, "mean_basin_volumes_Å3": {"Ru": 17.2, "Al": 5.1, "Ge": 11.9}}, "structure": {"cell": {"a": 2.998, "c": 8.975}, "sites": [["Ru", "1a", 0, 0, 0], ["Ru", "2g", 0, 0, 0.3294], ["Al", "1d", 0.5, 0.5, 0.5], ["Ge", "2h", 0.5, 0.5, 0.1722]], "relaxed_in": "r²SCAN", "starting_structure": "a calculated one from the Alexandria database"}, "ground_state": {"method": "r²SCAN", "program": "our DFT code", "energy_above_hull_meV_per_atom": 11, "magnetic_order": "none"}, "run_times": {"this_property": ["Our DFT code, r²SCAN single point with Bader charges (6 atoms, 1,152 k-points): 17 s on 4 vCPUs (AMD EPYC)."]}}